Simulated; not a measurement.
{"formula": "La6SbP2Se3", "space_group": "C2/m", "property": "Bader charges", "method": {"name": "r²SCAN+rVV10, with Bader's analysis of the density", "program": "our DFT code", "known_error": "In our tests on over 100 crystals, our DFT code's and VASP's mean charges of an element differed by 0.01 e in the median, and by about 0.3 e at most, in perchlorates, where our DFT code's match a calculation with all the electrons."}, "notes": ["A Bader charge is not an oxidation state: in a salt it's usually smaller, and in an alloy it also counts how the atoms share the space.", "Our own script averages the atoms' charges, and gives any maximum of the density on a bond between two like atoms of a non-metal or metalloid to those atoms.", "Electrons between the atoms, as in an electride, count as an atom's unless the density has a maximum there.", "The values leave out spin–orbit coupling."], "values": {"mean_charges_e": {"La": 1.61, "Sb": -1.63, "P": -1.87, "Se": -1.43}, "mean_basin_volumes_Å3": {"La": 23.3, "Sb": 40.4, "P": 33.0, "Se": 34.3}}, "structure": {"cell": {"a": 18.956, "b": 4.334, "c": 8.731, "beta": 103.24}, "sites": [["La", "4i", 0.1709, 0, 0.1004], ["La", "4i", 0.1711, 0, 0.5747], ["La", "4i", 0.4941, 0, 0.7384], ["Sb", "2a", 0, 0, 0], ["P", "4i", 0.332, 0, 0.6646], ["Se", "2c", 0, 0, 0.5], ["Se", "4i", 0.3359, 0, 0.1667]], "relaxed_in": "r²SCAN+rVV10", "starting_structure": "a calculated one from the Alexandria database"}, "ground_state": {"method": "r²SCAN+rVV10", "program": "our DFT code", "energy_above_hull_meV_per_atom": 23, "magnetic_order": "none"}, "run_times": {"this_property": ["Our DFT code, r²SCAN+rVV10 single point with Bader charges (12 atoms, 288 k-points): 28 s on 16 vCPUs (AMD EPYC)."]}}